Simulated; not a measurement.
{"formula": "Ba2LaThO6", "space_group": "P2_1/c", "property": "relaxed structure and formation energy", "method": {"name": "r²SCAN", "program": "our DFT code", "known_error": "On oxides and halides in our tests, it missed measured formation enthalpies by 0.07 eV per atom and volumes by 1% on average. Its competing phases and elements may have used any of our builds. Put on one zero, their energies agreed within 0.13 meV per atom in nine of ten, but about one magnetic run in fifty ended in another state."}, "notes": ["A learned potential took the relaxation's first steps, and DFT finished it. No distortion of lower symmetry was looked for, except any that an order of spins or orbitals brings, so the crystal may be unstable against one.", "The values with spin–orbit coupling rest on a further run, with no atom moved and the spins started along c. All the others leave it out. In our tests on ThN and ThTe, the coupling raised the formation energy by 0.01 eV per atom in our DFT code, but by 0.06 and 0.03 in VASP.", "The hull is built from a list of measured and predicted phases of these elements, in the same method. Most of those were relaxed by a learned potential and then loosely by DFT, which in a few left the potential's cell as it was.", "In our tests the cohesive energies of Th to Cm missed by up to 1 eV per atom.", "The states at the Fermi level are averaged over about 0.1 eV.", "A label such as O1 counts that element's sites, in the structure's order.", "The formation energy is relative to bcc Ba, double hcp La, fcc Th and O₂ molecules.", "Thorium has no stable isotope, so this crystal is radioactive.", "r²SCAN can give a metal moments that are too large, or that the real one lacks, and can choose the wrong order."], "caution": "Some of these results are doubtful; see the notes after them.", "structure": {"cell": {"a": 6.363, "b": 6.424, "c": 11.04, "beta": 125.14}, "sites": [["Ba", "4e", 0.2384, 0.0347, 0.7493], ["La", "2a", 0, 0, 0], ["Th", "2d", 0.5, 0, 0.5], ["O", "4e", 0.166, 0.2054, 0.449], ["O", "4e", 0.2408, 0.7177, 0.4465], ["O", "4e", 0.3516, 0.034, 0.2564]], "relaxed_in": "r²SCAN", "before_relaxation": {"source": "a calculated one from the Alexandria database", "space_group": "P2_1/c", "cell": {"a": 6.399, "b": 6.469, "c": 11.115, "beta": 125.13}, "sites": [["Ba", "4e", 0.2381, 0.0341, 0.7494], ["La", "2a", 0, 0, 0], ["Th", "2d", 0.5, 0, 0.5], ["O", "4e", 0.169, 0.2071, 0.4506], ["O", "4e", 0.2406, 0.7187, 0.4478], ["O", "4e", 0.348, 0.0318, 0.2562]]}}, "values": {"formation_energy_eV_per_atom": -3.247, "energy_above_hull_meV_per_atom": 86, "cohesive_energy_eV_per_atom": 6.35, "band_gap_eV": 0.0, "states_at_fermi_level_per_eV_per_atom": 0.44, "unenhanced_sommerfeld_coefficient_mJ_per_K2_per_mol_of_atoms": 1.03, "density_g_per_cm3": 6.67, "volume_Å3_per_atom": 18.45, "magnetic_order": "ferromagnetic", "kind_of_order_is_decided_in_this_method": false, "net_moment_μB_per_formula_unit": 1.0, "formation_energy_with_spin_orbit_eV_per_atom": -3.265, "band_gap_with_spin_orbit_eV": 0.0, "states_at_fermi_level_with_spin_orbit_per_eV_per_atom": 0.43, "dimensions_of_bonding": 3, "is_polar": false, "nearest_neighbours_Å": {"Th–O": 2.28, "La–O": 2.39, "Ba–O": 2.68}, "neighbours": {"Ba": "8 O at 2.68 to 3.29 Å [2 more O at 3.72 to 3.74 Å]", "La": "6 O (4 at 2.39 and 2 at 2.40 Å) [LaO₆ octahedron]", "Th": "6 O (2 at 2.28 and 4 at 2.29 Å) [ThO₆ octahedron]", "O1": "1 Th at 2.28 Å, 1 La at 2.39 Å and 3 Ba (1 at 2.70, 1 at 3.00 and 1 at 3.26 Å)", "O2": "1 Th at 2.29 Å, 1 La at 2.39 Å and 3 Ba (1 at 2.71, 1 at 2.99 and 1 at 3.29 Å)", "O3": "1 Th at 2.29 Å, 1 La at 2.40 Å and 2 Ba at 2.68 and 2.85 Å"}, "shortest_distances_of_other_pairs_Å": {"Ba–La": 3.74, "Ba–Th": 3.75}, "lowest_mixture_of_other_formulas": [{"formula": "BaLa2O4", "space_group": "Pnma", "share_of_atoms": 0.35, "formation_energy_eV_per_atom": -3.432, "structure_is_from": "the Materials Project"}, {"formula": "Ba2ThO4", "space_group": "Pbam", "share_of_atoms": 0.35, "formation_energy_eV_per_atom": -3.398, "structure_is_from": "Alexandria"}, {"formula": "BaO2", "space_group": "I4/mmm", "share_of_atoms": 0.15, "formation_energy_eV_per_atom": -2.087, "structure_is_from": "the Materials Project"}, {"formula": "ThO2", "space_group": "Fm-3m", "share_of_atoms": 0.15, "formation_energy_eV_per_atom": -4.194, "structure_is_from": "the Materials Project"}], "energy_above_that_mixture_meV_per_atom": 86}, "notes_on_the_results": {"notes": ["Through its 8 O, Ba shares faces with 1 La and 1 Th, edges with 4 Ba, 2 La and 2 Th, and corners with 6 Ba, 1 La and 1 Th. Through its 6 O, La shares faces with 2 Ba, edges with 4 Ba, and corners with 2 Ba and 6 Th. Through its 6 O, Th shares faces with 2 Ba, edges with 4 Ba, and corners with 2 Ba and 6 La.", "Another structure of this formula, one built by analogy with a form of Ba₂LaPaO₆, in space group Fm-3m, lies 100 meV per atom above the crystal.", "The magnetic order is undecided, since the lowest states are too close to rank with confidence.", "The crystal's carriers and moments are those of holes in its anions' p bands. A functional without exact exchange spreads such holes too far, and so can a hybrid on the same symmetric structure. A real crystal would probably trap them, on single anions or in bonds between two, and not be a magnetic metal."]}, "run_times": {"relaxation_and_ground_state": ["The learned potential PET-MAD, first guess at the structure, which DFT may not use (20 atoms): 17 s on 4 vCPUs (AMD EPYC).", "Our DFT code, r²SCAN single point, 2 runs (20 atoms): 10 s (72 k-points, light settings) and 15 s (24 k-points, spin-polarised) on 4 vCPUs (AMD EPYC).", "Our DFT code, r²SCAN single point, 19 runs (spin-polarised): from 7 s (20 atoms, 72 k-points, light settings) to 52 s (40 atoms, 45 k-points, light settings) on 16 vCPUs, summing to 8.9 min.", "Our DFT code, r²SCAN relaxation, 4 runs (spin-polarised): from 34 s (20 atoms, 240 k-points, 5 steps) to 3.4 min (40 atoms, 128 k-points, 4 steps) on 16 vCPUs, summing to 7.0 min.", "Our DFT code, r²SCAN single point with band energies, 2 runs (20 atoms, 256 k-points, spin-polarised): 27 s (bands at 5 k-points) and 40 s (bands at 192 k-points) on 16 vCPUs (AMD EPYC).", "Our DFT code, r²SCAN single point with density of states (20 atoms, 60 k-points, 480-point k-mesh for the density of states, spin-polarised): 19 s on 16 vCPUs (AMD EPYC).", "Our DFT code, r²SCAN+SOC single point with density of states (20 atoms, 60 k-points, 480-point k-mesh for the density of states): 77 s on 16 vCPUs (AMD EPYC).", "Together these used 5.0 vCPU-hours."]}}